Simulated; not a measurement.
{"formula": "C21H14ClNO", "space_group": "P-1", "property": "orbital make-up of the electronic states", "method": {"name": "r²SCAN+rVV10, with Löwdin's projections of the states", "program": "our DFT code", "known_error": "In our tests on 61 crystals, our DFT code and VASP agreed within 0.05 eV on a centre and 1 point on a share nine times in ten, but another choice of orbitals often changes a share by 10 to 60% of itself, and typically moves a centre by 0.1 eV, or by 0.3 for an early metal's d and 0.7 for a metal's p."}, "notes": ["Our DFT code projects the states on free atoms' orbitals, made orthogonal by Löwdin's method, and our own script averages over energy, so counts and shares are approximate.", "A shell's centre is the mean energy of the middle 80% of its filled states, over all its element's atoms, and its marks are the means around their 10% and 90% points. Its count includes its share of the bonds, so a formally empty shell has one too.", "Energies are from the valence-band top, and states are counted down to −12 eV. A shell may have gaps between its marks, so its centre is a mean and needn't be a level. Weight in a distant band can pull a mark far out, and the centre too.", "The shares of the highest filled and the lowest empty state are means over any states that are degenerate with them. Those within 0.3 eV can differ, since a flatter band nearby can outweigh that state.", "The rest of the states lies in shells that aren't named, such as most elements' outer s, or in no orbital, as between the atoms.", "The remaining notes are on the crystal's structure and ground state.", "In a crystal of molecules, the gap in r²SCAN+rVV10 was typically 35 to 45% narrower than by G₀W₀ in our tests."], "caution": "Some of these results are doubtful; see the notes after them.", "values": {"filled_shells": {"C 2p": {"electrons_per_atom": 2.8, "centre_eV": -4.81, "lower_mark_eV": -9.5, "upper_mark_eV": -0.9}, "H 1s": {"electrons_per_atom": 0.7, "centre_eV": -5.83, "lower_mark_eV": -9.9, "upper_mark_eV": -3.1}, "O 2p": {"electrons_per_atom": 4.6, "centre_eV": -3.44, "lower_mark_eV": -6.8, "upper_mark_eV": -1.0}, "N 2p": {"electrons_per_atom": 3.4, "centre_eV": -5.85, "lower_mark_eV": -10.7, "upper_mark_eV": -0.7}, "Cl 3p": {"electrons_per_atom": 5.1, "centre_eV": -3.25, "lower_mark_eV": -6.6, "upper_mark_eV": -1.5}}, "shares_within_0.3_eV_of_the_valence_band_top_percent": {"C 2p": 78, "N 2p": 9, "O 2p": 6, "Cl 3p": 4, "H 1s": 1, "the rest": 1}, "shares_within_0.3_eV_of_the_conduction_band_bottom_percent": {"C 2p": 85, "O 2p": 10, "N 2p": 1, "the rest": 4}, "shares_of_the_highest_filled_state_percent": {"C 2p": 81, "N 2p": 9, "O 2p": 7, "Cl 3p": 1, "H 1s": 1, "the rest": 2}, "shares_of_the_lowest_empty_state_percent": {"C 2p": 85, "O 2p": 9, "H 1s": 1, "the rest": 4}}, "structure": {"cell": {"a": 7.526, "b": 8.707, "c": 12.017, "alpha": 104.26, "beta": 92.94, "gamma": 93.9}, "sites": [["C", "2i", 0.0044, 0.2252, 0.2813], ["C", "2i", 0.0092, 0.8101, 0.8381], ["C", "2i", 0.0463, 0.1925, 0.7087], ["C", "2i", 0.0696, 0.2495, 0.9782], ["C", "2i", 0.0762, 0.1731, 0.593], ["C", "2i", 0.0747, 0.2927, 0.1041], ["C", "2i", 0.0964, 0.366, 0.3449], ["C", "2i", 0.1637, 0.4355, 0.1686], ["C", "2i", 0.1743, 0.4715, 0.2879], ["C", "2i", 0.194, 0.2021, 0.7853], ["C", "2i", 0.2084, 0.2315, 0.9106], ["C", "2i", 0.248, 0.1612, 0.5537], ["C", "2i", 0.3498, 0.5977, 0.7779], ["C", "2i", 0.3654, 0.1926, 0.746], ["C", "2i", 0.3953, 0.1705, 0.6304], ["C", "2i", 0.4126, 0.1415, 0.1147], ["C", "2i", 0.4076, 0.6213, 0.8929], ["C", "2i", 0.4178, 0.7022, 0.7171], ["C", "2i", 0.4691, 0.2517, 0.0548], ["C", "2i", 0.4675, 0.1655, 0.23], ["C", "2i", 0.494, 0.2151, 0.8456], ["H", "2i", 0.0364, 0.8329, 0.4685], ["H", "2i", 0.0619, 0.7739, 0.0675], ["H", "2i", 0.0595, 0.8571, 0.6755], ["H", "2i", 0.0874, 0.7989, 0.2619], ["H", "2i", 0.0813, 0.92, 0.8873], ["H", "2i", 0.1063, 0.3944, 0.4382], ["H", "2i", 0.2246, 0.5189, 0.1252], ["H", "2i", 0.2454, 0.5824, 0.3362], ["H", "2i", 0.2659, 0.1471, 0.4629], ["H", "2i", 0.2543, 0.4994, 0.7358], ["H", "2i", 0.3208, 0.04, 0.0728], ["H", "2i", 0.3593, 0.5394, 0.9415], ["H", "2i", 0.4186, 0.0834, 0.2781], ["H", "2i", 0.4707, 0.8368, 0.3986], ["O", "2i", 0.3434, 0.7865, 0.1518], ["N", "2i", 0.3933, 0.2378, 0.9418], ["Cl", "2i", 0.3597, 0.6661, 0.5707]], "relaxed_in": "r²SCAN+rVV10", "starting_structure": "a measured one from the Crystallography Open Database"}, "ground_state": {"method": "r²SCAN+rVV10", "program": "our DFT code", "energy_above_hull_meV_per_atom": 233, "magnetic_order": "none"}, "notes_on_the_results": {"notes": ["What a shell has below the lowest energy that is counted, as in the 2s bands of N, O and F, is left out, so its count can be short. That limit may run through a band here, so the marks and centres of N 2p may depend on it.", "The remaining notes are on the crystal's structure and ground state.", "Its volume ends 7% smaller than in the measured structure from which it began. The calculation leaves out thermal and zero-point expansion."]}, "run_times": {"this_property": ["Our DFT code, r²SCAN+rVV10 single point with density of states (76 atoms, 36 k-points, 280-point k-mesh for the density of states): 3.3 min on 16 vCPUs (AMD EPYC)."]}}